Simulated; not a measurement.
{"formula": "CdBe2Se3", "space_group": "Fdd2", "property": "point defect", "of": {"defect": "Se on Cd's site"}, "method": {"name": "HSE06 supercell at one k-point, with the atoms held where r²SCAN left them after a search in PBEsol, and corrected for its size", "program": "VASP 6.6.1, with our DFT code for the band gap and the permittivities, and pydefect 0.10.1 for the correction"}, "notes": ["Charges from +4 to −2 were calculated, in a supercell of 72 atoms whose images lie 10.8 Å apart. There, at one mean-value k-point, away from Γ, VASP relaxed 27 defect structures with PBEsol, and then, with r²SCAN, the best at each charge that the defect held. A relaxation stops, often at its first step in the second functional, once it is predicted to gain under 4 meV more in the first or 8 meV in the second, and that gain is counted. One that runs out of steps may have up to 50 meV left. The size correction (after Kumagai and Oba) uses a static permittivity of 8.8 to 9.3 by axis.", "Only the nearest neighbours are listed, so longer bonds may be left out.", "The remaining notes are on the crystal's structure and ground state.", "The gap in r²SCAN is typically 20 to 30% too narrow, by our tests."], "caution": "Some of these results are doubtful; see the notes after them.", "values": {"host_band_gap_eV": 3.34, "stable_charges": [2, 1, 0, -2], "transition_levels": [{"charges": "+2/+1", "above_valence_band_eV": 0.21, "below_conduction_band_eV": 3.13}, {"charges": "+1/0", "above_valence_band_eV": 0.61, "below_conduction_band_eV": 2.73}, {"charges": "0/-2", "above_valence_band_eV": 1.79, "below_conduction_band_eV": 1.56}]}, "structure": {"cell": {"a": 7.817, "b": 23.376, "c": 10.769}, "sites": [["Cd", "16b", 0.0056, 0.172, 0], ["Be", "8a", 0, 0, 0.0007], ["Be", "8a", 0, 0, 0.4989], ["Be", "16b", 0.0016, 0.1649, 0.4972], ["Se", "16b", 0.0033, 0.2635, 0.1389], ["Se", "16b", 0.0268, 0.4243, 0.6218], ["Se", "16b", 0.0283, 0.082, 0.6102]], "relaxed_in": "r²SCAN", "starting_structure": "a calculated one from the Alexandria database"}, "ground_state": {"method": "r²SCAN", "program": "our DFT code", "energy_above_hull_meV_per_atom": 52, "magnetic_order": "none"}, "notes_on_the_results": {"notes": ["VASP then ran HSE06 on five of the defect's structures and on the perfect cell, with the atoms held. Those are the states that were stable in r²SCAN or might become so, and the hybrid hasn't tested any other charge. The valence-band top is the perfect cell's highest level, moved by r²SCAN's step from its k-point to the true top, and the gap of 3.3 eV is HSE06's by our DFT code.", "As the Fermi level rises through the gap, the defect's charge goes from +2 to +1, then 0, then −2. (+2/+1) lies 0.21 eV above the valence-band top and 3.13 eV below the conduction-band bottom. (+1/0) lies 0.61 eV above the valence-band top and 2.73 eV below the conduction-band bottom. (0/−2) lies 1.79 eV above the valence-band top and 1.56 eV below the conduction-band bottom. It takes more than one electron at once (negative U), and there the charge −1 lies 0.14 eV higher.", "Counting from the valence-band top, the study from r²SCAN's energies, in the same gap, has (+2/+1) at 0.27 eV; (+1/0) at 0.73 eV; (0/−2) at 1.81 eV.", "At a charge of +2, it has 4 Se at 2.51 to 2.65 Å, where Cd had 4 Se at 2.61 Å. At a charge of +1, with one unpaired electron and 81% of the atoms' spin on two Se, it has 4 Se at 2.54 to 3.04 Å, where Cd had 4 Se at 2.61 Å, and lies 0.4 Å off the site. At a charge of 0, it has 3 Se at 2.53 to 2.61 Å, where Cd had 4 Se at 2.61 Å (of which 1 Se is now 3.33 Å away), and lies 0.7 Å off the site. At a charge of −2, it has 1 Be at 2.17 Å and 1 Se at 2.32 Å, where Cd had 4 Se at 2.61 Å (of which 3 Se are now 3.02 to 3.59 Å away), and lies 1.6 Å off the site, and one Se atom has moved 0.8 Å away from the defect's site.", "That near the valence-band top, and at so high a charge, (+2/+1) may not lie in the gap at all, given the error of the correction for the cell's size.", "HSE06 often makes so wide a gap too narrow, by a few tenths of an eV or, in the widest, by over 2 eV, so levels may lie further from one edge or both than is given, and one just inside the true gap may be missed."], "on_the_method": {"known_error": "This sort of defect wasn't checked systematically, but donors' levels deeper than 0.1 eV were 0.3 eV from measured ones on average, and anion vacancies' 0.5 eV."}}, "run_times": {"this_property": ["Our DFT code, r²SCAN single point (24 atoms, 25 k-points): 26 s on 4 vCPUs (AMD EPYC).", "Our DFT code, HSE06 single point with band energies (24 atoms, 25 k-points, bands at 2 k-points): 4.1 min on 16 vCPUs (AMD EPYC).", "Our DFT code, r²SCAN single point with band energies (24 atoms, 48 k-points, bands at 4 k-points): 36 s on 4 vCPUs (AMD EPYC).", "Our DFT code, r²SCAN DFPT Γ-point phonons, permittivity and Born charges with their ground state (24 atoms, 32 k-points, further k-points of its own for the field's response): 3.4 min on 16 vCPUs (AMD EPYC).", "pydefect, finite-size charge corrections, 29 runs: 2 to 3 s each on 4 vCPUs, summing to 69 s.", "Its runs, timed or not, include those on the perfect crystal, and the semilocal search for the defect's structures."]}}